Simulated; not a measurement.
{"formula": "FeSi", "space_group": "P2_13", "property": "a calculation that gave no result", "of": "relaxed structure and ground state", "method": {"name": "optB86b-vdW", "program": "VASP 6.6.1", "in_general": "The crystal is relaxed with density functional theory in VASP, a plane-wave PAW code, using optB86b-vdW, a nonlocal van der Waals functional, with spin. DFT starts from a learned potential's guess (PET-MAD or PET-OMat) where that lies near the starting structure, and from the starting structure too where the guess goes far. A few collinear magnetic orders are tried wherever a moment survives, and the relaxation keeps the starting symmetry unless such an order lowers it. All this is at 0 K, for perfectly ordered crystals, without zero-point energy, spin–orbit coupling or a Hubbard U. VASP gives the energies, forces and stresses, and our own optimiser moves the atoms and the cell, with the stress corrected for the finite cutoff."}, "notes": ["Its times may leave out other runs that it had begun."], "structure": {"relaxed_in": null, "starting_structure": "a calculated one from the Materials Project", "before_relaxation": {"space_group": "P2_13", "cell": {"a": 4.402}, "sites": [["Fe", "4a", 0.1131, 0.1131, 0.1131], ["Si", "4a", 0.4087, 0.4087, 0.4087]]}}, "notes_on_the_results": {"notes": ["Elemental Fe couldn't be calculated in optB86b-vdW, for the formation energy, and our set-up then gave none of the crystal's values."]}}